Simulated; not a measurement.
{"formula": "Sr2CaZnN", "space_group": "P4/mmm", "property": "optical response and colour of a metal", "method": {"name": "r²SCAN+rVV10", "program": "dft", "known_error": "In our tests on 21 metals, its reflectance near 633 nm missed the measured one by 4 percentage points in the median, but by 19 to 28 in copper, TiN and AuAl₂, and in an earlier test by 38 in VN."}, "notes": ["The spectrum is that of independent particles, without local fields or spin–orbit coupling. The free electrons' damping isn't calculated, but taken as 0.1 eV. The transitions between bands are smeared by 0.1 eV, and their lifetimes, which would smooth peaks and dips, are left out.", "A reflectance is a flat surface's at normal incidence, and the colour is that of its mirror reflection in daylight. They and ε are means over polarisations. The film is free-standing and has that mean ε, and the sunlight is AM1.5G. The sphere is far smaller than the wavelength, and a value for a range is a mean over photon energy. The dip is the lowest clear local minimum from 390 to 750 nm, and its place is only rough.", "These are the figures of the magnetic order that is given, and can change much with that order. The plasma energy and colour can be far off if the moments are false.", "The lowest plasmon is taken as the first energy at which ε₁ rises through zero with an ε₂ under 2, or under 5 if that zero is sharp. The strongest peak of energy loss can lie far higher. Over 8 eV ε₁ often grazes zero, so the plasmon can be many eV wide, and another zero could have counted. Its energy hasn't been tested against measurement."], "caution": "The crystal's structure or ground state is in some doubt; see the notes after the results.", "structure": {"cell": {"a": 5.242, "c": 4.817}, "sites": [["Sr", "2e", 0, 0.5, 0.5], ["Ca", "1a", 0, 0, 0], ["Zn", "1c", 0.5, 0.5, 0], ["N", "1b", 0, 0, 0.5]], "relaxed_in": "r²SCAN+rVV10", "starting_structure": "a calculated one from the Alexandria database"}, "values": {"unscreened_plasma_energy_of_free_electrons_eV": 2.34, "least_unscreened_plasma_energy_over_polarisations_eV": 1.57, "polarisation_of_plasmon_and_onset": "along c", "lowest_plasmon_eV": 9.47, "interband_onset_eV": null, "reflectance_percent": {"450 nm": 32, "550 nm": 27, "633 nm": 20, "650 nm": 20}, "permittivity_at_633_nm": {"ε1": 3.6, "ε2": 3.5}, "dip_in_reflectance": {"wavelength_nm": 630, "reflectance_percent": 20}, "interband_ε2": {"0.5 eV": 11, "0.75 eV": 18, "1 eV": 14, "1.25 eV": 12, "1.5 eV": 6.1, "2 eV": 3.5, "3 eV": 7.6, "5 eV": 3.2}, "colour_CIELAB": {"L*": 58, "a*": -6, "b*": -8, "C*": 10}, "sunlight_absorbed_by_an_opaque_piece_percent": 62, "daylight_through_a_10_nm_film_percent": 56, "width_of_hyperbolic_range_eV": 0.17, "absorption_of_a_small_sphere_in_water_um2_per_um3": {"400 to 700 nm": 18, "700 to 1350 nm": 16}, "mean_interband_ε2_from_800_to_2500_nm": 13}, "ground_state": {"method": "r²SCAN+rVV10", "program": "dft", "energy_above_hull_meV_per_atom": 79, "magnetic_order": "antiferromagnetic"}, "notes_on_the_results": {"notes": ["The free electrons' plasma energy is 2.34 eV (1.6 across c and 3.4 along c). The plasmon is given for light polarised along c, where the crystal conducts best. That polarisation's ε₁ first rises through zero at 1.86 eV, but with an ε₂ of 3.1 that is too damped to count as a plasmon. With such a loss a zero counts only if its width is under a fifth of its energy, and this one's width is 0.73 eV. The lowest zero that is sharp, or has little loss, is the plasmon at 9.47 eV. By axis, the lowest plasmons are: 6.28 eV (a zero at 0.38 eV is too damped) across c and none under 8 eV (a zero at 1.86 eV is too damped) along c.", "Up to 8 eV, the mean ε₂ of the transitions between bands has local peaks of 18 at 0.8 eV, 8.0 at 2.8 eV, 3.2 at 5.8 eV and 4.0 at 7.8 eV. For light polarised along c, the ε₂ of the transitions between bands is already over 1 at 0.3 eV, the lowest energy that is looked at, so no onset is given. A clear window, in which it stays under 1 just above the plasmon, is looked for only where the plasmon lies under 5 eV.", "At 633 nm, depending on the polarisation, it reflects 21% across c and 18% along c, a contrast of 3 points.", "Between 0.5 and 5 eV, a small sphere of it in water absorbs with its most prominent peak at 4.44 eV, where its cross-section for each volume is 98 μm² per μm³ and ε is −1.9 + 3.5i for the polarisation that absorbs most. The sphere's plasmon needs ε₁ near −3.5 and a small ε₂.", "From 0.51 eV to 0.68 eV the crystal is hyperbolic: ε₁ is negative for one polarisation and positive for another, and in both larger in size than ε₂. The loss matters least at 0.60 eV, where ε is 17 + 12i across c and −33 + 16i along c. Its lower end is set by the positive ε₁, and just beyond it ε is 10 + 10i across c. Its upper end is set by the positive ε₁, and just beyond it ε is 19 + 19i across c.", "The remaining notes are on the crystal's structure and ground state.", "Only some starts reach its moments, and DFT often gives such a metal moments that the real one lacks, so this one's may not be real."]}, "run_times": {"this_property": ["r²SCAN+rVV10 single point with independent-particle optics (10 atoms, 384 k-points, 96-point k-mesh for the optics, 151 bands, k·p interpolation between the k-points, spin-polarised): 59 s on 16 vCPUs (Intel Xeon)."]}}